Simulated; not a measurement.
{"property": "hyperfine couplings of a paramagnetic defect, as ESR and ENDOR would see them", "host": "monoclinic ZrO₂", "formula": "ZrO2", "defect": "Mg on a site of Zr next to an interstitial H", "symbol": "Mg_Zr–H_i", "charge": 0, "spin_S": "1/2", "method": "Every coupling is calculated by DFT, and not measured, in the plane-wave PAW program VASP 6.6.1 (a patched build), with the tensors as in Szász, Hornos, Marsman and Gali (Phys. Rev. B 88, 075202). Each is under its method's name: the screened hybrid HSE06; DD-PBE0, an unscreened hybrid with a share of 1/ε∞ = 0.206 of exact exchange (with ε∞ from r²SCAN in our DFT code); the meta-GGA r²SCAN; or the GGA PBEsol. With less exact exchange a trapped carrier tends to spread further. The cell has 144 sites, on r²SCAN's lattice from our DFT code, with the Γ point alone, a cutoff of 405 eV and the PAW files H, Mg_pv, O and Zr_sv_GW. The starting structure and the spin came from an earlier search over sites, shapes and spins, in r²SCAN and HSE06 in our DFT code. HSE06 relaxed it at that spin, aiming at forces under 0.05 eV/Å. Each method was then made self-consistent at that one structure and spin, from HSE06's orbitals. The contact term includes VASP's perturbative term for the core's polarisation at O, which VASP finds with a GGA's potential in every method. It leaves out the frozen core's polarisation at Mg and Zr. The calculation is scalar-relativistic, with no spin–orbit coupling, and so has no g shift and no orbital term. It has no vibrations either. Nuclear spins, moments and abundances are from EasySpin's table, after Stone (IAEA INDC(NDS)-0658 and 0650).", "lab_check": "For nuclei other than transition-metal guests' own, the method passed its check against 73 measured couplings of 45 centres: HSE06's median error in a coupling's size was 7%, with 65 within 30%. DD-PBE0's was 7%, r²SCAN's 10% and PBEsol's 19%. HSE06's median error in 16 measured quadrupole couplings' sizes was 8%, and 58 of 71 centres had the point group of their source's model. Signs weren't checked, and many of the measured values were read from abstracts or from others' tables. Another 8 measured centres have no finished calculation.", "known_error": "In tests in HSE06 on a few centres, the largest coupling of the atom with the most spin changed by up to 7% in a cell twice as large (5 centres, in SiC, AlN, Si₃N₄ and HfO₂), by up to 3% with a higher cutoff and finer grids (9 centres), and by under 1% when relaxed further (10). In the first two of those tests, weaker couplings changed by up to 11% and 6%. All of those were at the Γ point. For five more centres in smaller cells of InGaZnO₄, In₂O₃ and ZnO, three of them at a mean-value point, the higher cutoff and finer grids changed none by over 4%. In narrower gaps the spin reaches further, and the errors are larger: for Se⁺ in Si, in PBEsol, 512 sites on a mesh changed the nearest Si's coupling by about 20%, and a weaker one by over a factor of two. Each PAW file was tested on a few small radicals or free ions, against all-electron X2C in PySCF in the same functional, with the coupling's operator by our own code. Each isotope below has VASP's error in a for the worst test with s-like spin, and for the worst with pure p or d spin, whose a comes from polarisation alone, where there was such a test. Those errors are percentages of the all-electron HSE06 value, and a positive one lies on the side away from zero. With p or d spin, much of r²SCAN's and PBEsol's difference from HSE06 in a is this error in the core's treatment, so b and the atoms' spins compare the functionals more fairly. The field gradients weren't tested in that way. Quadrupole couplings of B, Zn, Ga, Ge and In may be somewhat off. Searching 61 defects again, with three times the random moves, found a lower state at 7 of their 183 stable charges (4%).", "definitions": "Couplings are for H = S·A·I, with the state's whole spin S, and include the sign of the isotope's magnetic moment. The isotropic part a is the contact term. The axial part b is half of the dipolar principal value of largest size, so an axial tensor has a + 2b along its axis and a − b across it. At g = 2, 28.0 MHz splits a line by 1 mT. Vzz is the electric field gradient's principal value of largest size, and η is |Vxx − Vyy|/|Vzz|. In the methods other than HSE06, b and Vzz are from the principal values whose axes lie nearest to HSE06's. An atom's spin is the net spin, in electrons, of all the space that is nearer to it than to any other atom, so a vacancy's is shared among its neighbours. The parts by angular momentum are those within its PAW sphere, which misses much of a diffuse orbital and can take in some of a neighbour's. Places are in Å from the defect's middle. They and the axes are in the Cartesian frame of the primitive cell below. A small v is a vacancy.", "notes": ["In the search this charge was never the lowest, at any Fermi level in the gap, so it would be seen only out of equilibrium, as after light or irradiation.", "A small a of Zr is rough, and wasn't used in finding the point group. The couplings were calculated with VASP's fine grid doubled. "], "structure_in_HSE06": {"in_words": "One H lies between the sites, with 1 O at 0.99 Å. One Mg lies on a 7-fold site of Zr, with 7 O at 2.05 to 2.56 Å and 1 H at 2.12 Å. Those two atoms are 2.12 Å apart.", "atoms_as_element_x_y_z_spin": ["H 0.96 -0.35 -0.27 0.00", "Mg -0.96 0.35 0.27 0.00", "O 0.49 -1.21 -0.38 0.01", "O 0.97 1.15 0.60 0.03", "O -1.51 1.69 -1.18 0.00", "O -1.92 1.77 1.50 0.00", "O -2.28 -0.97 1.29 0.03", "O -1.93 -0.94 -1.44 0.00", "O 2.83 -0.98 1.24 0.00", "Zr 2.20 -2.51 -0.15 0.00", "O -0.01 -0.50 2.50 0.72", "O 3.25 -0.91 -1.39 0.00", "O 0.86 -0.54 -3.09 0.00", "Zr -0.37 -1.99 -2.37 0.00", "O -0.38 -1.26 4.69 0.22"]}, "spin_on_all_atoms_by_element": {"HSE06": {"H": 0.0, "Mg": 0.0, "O": 1.03, "Zr": -0.04}, "DD-PBE0": {"H": 0.0, "Mg": 0.0, "O": 1.03, "Zr": -0.03}, "r²SCAN": {"H": 0.0, "Mg": 0.0, "O": 1.03, "Zr": -0.04}, "PBEsol": {"H": 0.0, "Mg": 0.0, "O": 1.02, "Zr": -0.03}}, "isotopes": {"¹H": {"I": "1/2", "γ/2π_MHz/T": 42.577, "natural_abundance_percent": 99.9885, "tests_on_radicals": {"with s-like spin": {"all_electron_a_in_HSE06_MHz": 1440, "VASP's_error_percent": {"HSE06": 0, "r²SCAN": 1, "PBEsol": 0}}}}, "²⁵Mg": {"I": "5/2", "γ/2π_MHz/T": -2.608, "Q_barn": 0.199, "natural_abundance_percent": 10.0, "tests_on_radicals": {"with s-like spin": {"all_electron_a_in_HSE06_MHz": -177, "VASP's_error_percent": {"HSE06": 0, "r²SCAN": -6, "PBEsol": 0}}, "VASP's_error_in_b_in_HSE06_percent": 1}}, "¹⁷O": {"I": "5/2", "γ/2π_MHz/T": -5.774, "Q_barn": -0.0256, "natural_abundance_percent": 0.038, "tests_on_radicals": {"with s-like spin": {"all_electron_a_in_HSE06_MHz": -275, "VASP's_error_percent": {"HSE06": 3, "r²SCAN": 15, "PBEsol": 6}}, "with pure p spin": {"all_electron_a_in_HSE06_MHz": -58.8, "VASP's_error_percent": {"HSE06": 5, "r²SCAN": 69, "PBEsol": 19}}, "VASP's_error_in_b_in_HSE06_percent": 2}}, "⁹¹Zr": {"I": "5/2", "γ/2π_MHz/T": -3.975, "Q_barn": -0.176, "natural_abundance_percent": 11.22, "tests_on_radicals": {"with pure d spin": {"all_electron_a_in_HSE06_MHz": 241, "VASP's_error_percent": {"HSE06": 16, "r²SCAN": 58}}, "with s-like spin": {"all_electron_a_in_HSE06_MHz": -255, "VASP's_error_percent": {"HSE06": -12, "r²SCAN": -9, "PBEsol": -10}}, "VASP's_error_in_b_in_HSE06_percent": 0}}}, "about_the_shells": "No symmetry was imposed on the runs. The approximate point group has those of the crystal's operations that keep the nearby atoms within 0.07 Å (0.2 Å in a flexible network, if its bonds match), and the main spins and their couplings within 15%, in HSE06 or on a mesh if one was run. Spins and tensors are averaged over it, since the supercell and its k-point often have less symmetry than the defect. Where they split like nuclei by more than that, the group found is too low. A shell is the nuclei of one element that lie about as far from the defect's middle and whose principal values match within about 5% of the largest, by symmetry or by chance. Its values are their mean, and its place, neighbours and axis are those of one of them. Only the defect's own atoms, those with the most spin and the most strongly coupled are given, and none that lies nearly as close to the defect's image in the next cell. The values are for one frozen structure, whose spin can be gathered on fewer atoms than ESR finds. A real centre that hops or tunnels between like distortions shows their average, and one on another of the host's sites may differ.", "approximate_point_group": "C1", "shells": [{"nucleus": "¹H", "count": 1, "role": "the defect's own", "place_Å": "0.96 -0.35 -0.27", "from_the_nearest_atom_with_the_most_spin_Å": 2.94, "neighbours": "1 O at 0.99 Å, 1 Mg at 2.12 Å and 1 Zr at 2.50 Å", "spin_on_each_atom": {"HSE06": 0.0, "DD-PBE0": 0.0, "r²SCAN": 0.0, "PBEsol": 0.0}, "isotropic_a_MHz": {"HSE06": -0.55, "DD-PBE0": -0.56, "r²SCAN": -0.72, "PBEsol": -0.73}, "axial_b_MHz": {"HSE06": 2.44, "DD-PBE0": 2.37, "r²SCAN": 2.2, "PBEsol": 1.89}, "principal_values_in_HSE06_MHz": [4.34, -4.19, -1.79], "axis_of_b_in_HSE06": "-0.36 0.01 0.93"}, {"nucleus": "²⁵Mg", "count": 1, "role": "the defect's own", "place_Å": "-0.96 0.35 0.27", "from_the_nearest_atom_with_the_most_spin_Å": 2.56, "neighbours": "6 O at 2.05 to 2.35 Å and 1 H at 2.12 Å", "spin_on_each_atom": {"HSE06": 0.002, "DD-PBE0": 0.002, "r²SCAN": 0.001, "PBEsol": 0.002}, "spin_in_its_sphere_in_HSE06": {"s": -0.001}, "isotropic_a_MHz": {"HSE06": 1.97, "DD-PBE0": 1.91, "r²SCAN": 1.79, "PBEsol": 1.27}, "axial_b_MHz": {"HSE06": -0.25, "DD-PBE0": -0.24, "r²SCAN": -0.21, "PBEsol": -0.19}, "principal_values_in_HSE06_MHz": [2.22, 2.21, 1.46], "axis_of_b_in_HSE06": "0.38 -0.34 0.86", "quadrupole_coupling_eQVzz/h_MHz": {"HSE06": -4.91, "DD-PBE0": -4.85, "r²SCAN": -4.89, "PBEsol": -4.45}, "η_in_HSE06": 0.48}, {"nucleus": "¹⁷O", "count": 1, "role": "the one with the most spin in HSE06", "place_Å": "-0.01 -0.50 2.50", "neighbours": "2 Zr at 2.08 to 2.12 Å and 1 O at 2.35 Å", "spin_on_each_atom": {"HSE06": 0.722, "DD-PBE0": 0.699, "r²SCAN": 0.654, "PBEsol": 0.553}, "spin_in_its_sphere_in_HSE06": {"s": 0.011, "p": 0.596}, "isotropic_a_MHz": {"HSE06": -44.4, "DD-PBE0": -40.1, "r²SCAN": -81.2, "PBEsol": -24.1}, "core's_part_of_a_in_HSE06_MHz": 95.1, "axial_b_MHz": {"HSE06": -110, "DD-PBE0": -107, "r²SCAN": -101, "PBEsol": -83.2}, "principal_values_in_HSE06_MHz": [-265, 67.0, 65.2], "axis_of_b_in_HSE06": "0.12 -0.12 0.99", "quadrupole_coupling_eQVzz/h_MHz": {"HSE06": -12.7, "DD-PBE0": -12.3, "r²SCAN": -11.3, "PBEsol": -9.04}, "η_in_HSE06": 0.26}, {"nucleus": "¹⁷O", "count": 1, "place_Å": "-0.38 -1.26 4.69", "from_the_nearest_atom_with_the_most_spin_Å": 2.35, "neighbours": "3 Zr at 2.08 to 2.17 Å and 1 O at 2.35 Å", "spin_on_each_atom": {"HSE06": 0.221, "DD-PBE0": 0.233, "r²SCAN": 0.243, "PBEsol": 0.262}, "spin_in_its_sphere_in_HSE06": {"s": 0.006, "p": 0.192}, "isotropic_a_MHz": {"HSE06": -40.3, "DD-PBE0": -38.0, "r²SCAN": -49.7, "PBEsol": -27.2}, "core's_part_of_a_in_HSE06_MHz": 31.4, "axial_b_MHz": {"HSE06": -36.7, "DD-PBE0": -38.2, "r²SCAN": -39.5, "PBEsol": -40.4}, "principal_values_in_HSE06_MHz": [-114, -3.98, -3.18], "axis_of_b_in_HSE06": "-0.30 -0.47 0.83", "quadrupole_coupling_eQVzz/h_MHz": {"HSE06": -3.19, "DD-PBE0": -3.42, "r²SCAN": -3.62, "PBEsol": -3.87}, "η_in_HSE06": 0.33}, {"nucleus": "¹⁷O", "count": 1, "place_Å": "0.97 1.15 0.60", "from_the_nearest_atom_with_the_most_spin_Å": 2.7, "neighbours": "1 H at 1.74 Å, 2 Zr at 2.07 to 2.12 Å and 1 Mg at 2.11 Å", "spin_on_each_atom": {"HSE06": 0.033, "DD-PBE0": 0.035, "r²SCAN": 0.041, "PBEsol": 0.047}, "spin_in_its_sphere_in_HSE06": {"s": 0.001, "p": 0.03}, "isotropic_a_MHz": {"HSE06": -8.09, "DD-PBE0": -7.67, "r²SCAN": -9.6, "PBEsol": -5.8}, "core's_part_of_a_in_HSE06_MHz": 4.81, "axial_b_MHz": {"HSE06": -5.95, "DD-PBE0": -6.19, "r²SCAN": -7.08, "PBEsol": -7.55}, "principal_values_in_HSE06_MHz": [-20.0, -2.24, -2.04], "axis_of_b_in_HSE06": "0.47 0.65 -0.60", "quadrupole_coupling_eQVzz/h_MHz": {"HSE06": 0.95, "DD-PBE0": 0.95, "r²SCAN": 1.0, "PBEsol": 0.99}, "η_in_HSE06": 0.7}, {"nucleus": "¹⁷O", "count": 1, "place_Å": "-2.28 -0.97 1.29", "from_the_nearest_atom_with_the_most_spin_Å": 2.61, "neighbours": "1 Mg at 2.12 Å and 3 Zr at 2.15 to 2.26 Å", "spin_on_each_atom": {"HSE06": 0.028, "DD-PBE0": 0.029, "r²SCAN": 0.035, "PBEsol": 0.041}, "spin_in_its_sphere_in_HSE06": {"s": 0.001, "p": 0.026}, "isotropic_a_MHz": {"HSE06": -4.98, "DD-PBE0": -4.6, "r²SCAN": -6.33, "PBEsol": -3.18}, "core's_part_of_a_in_HSE06_MHz": 4.17, "axial_b_MHz": {"HSE06": -5.2, "DD-PBE0": -5.38, "r²SCAN": -6.24, "PBEsol": -6.63}, "principal_values_in_HSE06_MHz": [-15.4, 0.34, 0.1], "axis_of_b_in_HSE06": "0.98 0.09 0.16", "quadrupole_coupling_eQVzz/h_MHz": {"HSE06": -0.75, "DD-PBE0": -0.78, "r²SCAN": -0.93, "PBEsol": -0.93}, "η_in_HSE06": 0.97}, {"nucleus": "⁹¹Zr", "count": 1, "place_Å": "-1.29 -2.08 2.89", "from_the_nearest_atom_with_the_most_spin_Å": 2.08, "neighbours": "7 O at 2.08 to 2.19 Å", "spin_on_each_atom": {"HSE06": -0.019, "DD-PBE0": -0.019, "r²SCAN": -0.019, "PBEsol": -0.015}, "spin_in_its_sphere_in_HSE06": {"s": -0.003, "p": -0.001, "d": -0.015}, "isotropic_a_MHz": {"HSE06": 13.5, "DD-PBE0": 12.9, "r²SCAN": 12.6, "PBEsol": 10.6}, "axial_b_MHz": {"HSE06": -0.59, "DD-PBE0": -0.56, "r²SCAN": -0.59, "PBEsol": -0.45}, "principal_values_in_HSE06_MHz": [14.5, 13.8, 12.4], "axis_of_b_in_HSE06": "-0.70 0.71 -0.09", "quadrupole_coupling_eQVzz/h_MHz": {"HSE06": -37.1, "DD-PBE0": -36.8, "r²SCAN": -36.3, "PBEsol": -35.4}, "η_in_HSE06": 0.44}, {"nucleus": "⁹¹Zr", "count": 1, "place_Å": "1.77 0.65 2.49", "from_the_nearest_atom_with_the_most_spin_Å": 2.12, "neighbours": "7 O at 2.05 to 2.31 Å", "spin_on_each_atom": {"HSE06": -0.009, "DD-PBE0": -0.009, "r²SCAN": -0.01, "PBEsol": -0.008}, "spin_in_its_sphere_in_HSE06": {"s": -0.002, "p": -0.001, "d": -0.008}, "isotropic_a_MHz": {"HSE06": 10.3, "DD-PBE0": 10.0, "r²SCAN": 9.61, "PBEsol": 7.2}, "axial_b_MHz": {"HSE06": 0.49, "DD-PBE0": 0.44, "r²SCAN": 0.41, "PBEsol": 0.28}, "principal_values_in_HSE06_MHz": [11.2, 10.3, 9.32], "quadrupole_coupling_eQVzz/h_MHz": {"HSE06": -21.8, "DD-PBE0": -21.9, "r²SCAN": -21.7, "PBEsol": -22.1}, "η_in_HSE06": 0.7}], "agreement_between_methods": {"about": "Each is against HSE06. The overlap is 1 − Σ|s − s′|/Σ(|s| + |s′|) over all atoms, and is 1 where their spins are the same. The counts and the mean are over the shells above that have a principal value of 5 MHz or more in HSE06, and the mean is of the changes' sizes, in the principal value whose axis lies nearest to that of HSE06's largest. DD-PBE0 has nearly HSE06's share of exact exchange in this host, so their agreement is little test.", "DD-PBE0": {"overlap_of_the_atoms'_spins": 0.98, "shells_with_the_same_sign_of_a": "6 of 6", "same_strongest_shell": true, "mean_change_in_the_largest_principal_value_percent": 2}, "r²SCAN": {"overlap_of_the_atoms'_spins": 0.93, "shells_with_the_same_sign_of_a": "6 of 6", "same_strongest_shell": true, "mean_change_in_the_largest_principal_value_percent": 12}, "PBEsol": {"overlap_of_the_atoms'_spins": 0.84, "shells_with_the_same_sign_of_a": "6 of 6", "same_strongest_shell": true, "mean_change_in_the_largest_principal_value_percent": 16}}, "host_crystal": {"space_group": "P2_1/c", "primitive_cell_Å": ["5.1534 0.0000 -0.0098", "0.0000 5.2249 0.0000", "-0.8617 0.0000 5.2606"], "supercell_matrix": [[-1, -2, -1], [1, -2, 1], [-2, 1, 1]], "nearest_image_Å": 12.5}, "run_times": ["a rough start in PBEsol or PBEsol+U, an HSE06 relaxation, and the couplings in HSE06 and then in the three other methods, in VASP (145 atoms): 8,670 s on 16 vCPUs (Intel Xeon)."]}